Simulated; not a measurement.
{"formula": "CaSiO3", "space_group": "C2/c", "property": "point defect", "of": {"defect": "interstitial O"}, "method": {"name": "HSE06 supercell at one k-point, with the atoms held where r²SCAN left them after a search in PBEsol, and corrected for its size", "program": "VASP 6.6.1, with our DFT code for the band gap and the permittivities, and pydefect 0.10.1 for the correction", "known_error": "This sort of defect wasn't checked systematically, but donors' levels deeper than 0.1 eV were 0.3 eV from measured ones on average, and anion vacancies' 0.5 eV."}, "notes": ["Charges from +2 to −2 were calculated, in a supercell of 90 atoms whose images lie 10.5 Å apart. There, at one mean-value k-point, away from Γ, VASP relaxed 17 defect structures with PBEsol, and then, with r²SCAN, the best at each charge that the defect held. A relaxation stops, often at its first step in the second functional, once it is predicted to gain under 4 meV more in the first or 8 meV in the second, and that gain is counted. One that runs out of steps may have up to 50 meV left. The size correction (after Kumagai and Oba) uses a static permittivity of 7.6 to 10.4 by axis.", "Each charge's spin was chosen at a k-point that splits degenerate levels, and in PBEsol unless another came close there, so a higher one may be the true one. Only its likeliest places were calculated, so a lower one may have been missed. Only the nearest neighbours are listed, so longer bonds may be left out.", "The remaining notes are on the crystal's structure and ground state.", "A real form can lie above another if it is made at high pressure or temperature. DFT can also misrank two forms, as r²SCAN puts rutile above anatase, and hcp Co above bcc.", "The gap in r²SCAN is typically 20 to 30% too narrow, by our tests."], "caution": "Some of these results are doubtful; see the notes after them.", "values": {"host_band_gap_eV": 6.54, "stable_charges": [2, 1, 0, -2], "transition_levels": [{"charges": "+2/+1", "above_valence_band_eV": 0.63, "below_conduction_band_eV": 5.91}, {"charges": "+1/0", "above_valence_band_eV": 0.86, "below_conduction_band_eV": 5.68}, {"charges": "0/-2", "above_valence_band_eV": 2.65, "below_conduction_band_eV": 3.89}]}, "structure": {"cell": {"a": 11.806, "b": 6.846, "c": 10.513, "beta": 111.26}, "sites": [["Ca", "4c", 0.25, 0.25, 0], ["Ca", "8f", 0.0869, 0.2407, 0.499], ["Si", "4e", 0, 0.8407, 0.25], ["Si", "8f", 0.1281, 0.4528, 0.2447], ["O", "4e", 0, 0.3581, 0.25], ["O", "8f", 0.0499, 0.0558, 0.8948], ["O", "8f", 0.1116, 0.3061, 0.7477], ["O", "8f", 0.1277, 0.4043, 0.096], ["O", "8f", 0.2293, 0.3989, 0.3876]], "relaxed_in": "r²SCAN", "starting_structure": "a measured one from the Crystallography Open Database"}, "ground_state": {"method": "r²SCAN", "program": "our DFT code", "energy_above_hull_meV_per_atom": 17, "magnetic_order": "none"}, "notes_on_the_results": {"notes": ["VASP then ran HSE06 on five of the defect's structures and on the perfect cell, with the atoms held. Those are the states that were stable in r²SCAN or might become so, and the hybrid hasn't tested any other charge. The valence-band top is the perfect cell's highest level, moved by r²SCAN's step from its k-point to the true top, and the gap of 6.5 eV is HSE06's by our DFT code.", "As the Fermi level rises through the gap, the defect's charge goes from +2 to +1, then 0, then −2. (+2/+1) lies 0.63 eV above the valence-band top and 5.91 eV below the conduction-band bottom. (+1/0) lies 0.86 eV above the valence-band top and 5.68 eV below the conduction-band bottom. (0/−2) lies 2.65 eV above the valence-band top and 3.89 eV below the conduction-band bottom. It takes more than one electron at once (negative U), and there the charge −1 lies 0.73 eV higher.", "Counting from the valence-band top, the study from r²SCAN's energies, in the same gap, has (+2/+1) at 0.37 eV; (+1/0) at 1.01 eV; (0/−2) at 2.56 eV.", "At a charge of −2, it has 2 Si at 1.67 Å, and 2 Si atoms have moved 0.8 to 0.9 Å towards it. At a charge of 0, it has 1 O at 1.51 Å. At a charge of +1, with one unpaired electron and 60% of the atoms' spin on one O, it has 1 O at 1.40 Å. At a charge of +2, it has 2 O at 1.47 to 1.50 Å, and 2 O atoms have moved 0.8 Å towards it.", "At a charge of +1, HSE06 leaves a force of 1.4 eV/Å, net of any in the perfect cell, on an atom, so that state might gain up to some tenths of an eV by relaxing.", "The charge +1 is stable by only 0.11 eV, which is within this method's error, so it may not be stable at all. In the study in r²SCAN, the last hole at a charge of +2 and +1 is bound hardly more deeply, if at all, than one that traps itself in the perfect crystal, which gains 1.05 eV with its self-interaction avoided. So it may belong or pass to the host, and those charges may not be stable. HSE06 often makes so wide a gap too narrow, by a few tenths of an eV or, in the widest, by over 2 eV, so levels may lie further from one edge or both than is given, and one just inside the true gap may be missed.", "The remaining notes are on the crystal's structure and ground state.", "The crystal lies 17 meV per atom above another structure of this formula, a measured one (COD 9005777) in space group P-1."]}, "run_times": {"this_property": ["Our DFT code, r²SCAN single point (30 atoms, 24 k-points): 11 s on 4 vCPUs (AMD EPYC).", "Our DFT code, HSE06 single point with band energies (30 atoms, 15 k-points, bands at 1 k-point): 64 s on 16 vCPUs (AMD EPYC).", "Our DFT code, r²SCAN single point with band energies (30 atoms, 63 k-points, bands at 4 k-points): 11 s on 16 vCPUs (AMD EPYC).", "Our DFT code, r²SCAN DFPT Γ-point phonons, permittivity and Born charges with their ground state (30 atoms, 24 k-points, further k-points of its own for the field's response): 6 s on one H100 GPU.", "pydefect, finite-size charge corrections, 20 runs: 2 to 3 s each on 4 vCPUs, summing to 45 s.", "Its runs, timed or not, include those on the perfect crystal, and the semilocal search for the defect's structures."]}}